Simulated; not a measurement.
{"formula": "NaMnPdO4", "space_group": "Imma", "property": "magnetocrystalline anisotropy and orbital moments", "method": {"name": "r²SCAN with spin–orbit coupling, in the projected form, by second variation, without the spins' canting", "program": "dft", "known_error": "Our tests hardly cover such a crystal, and so don't give its error. r²SCAN has no unique form for spins that can tilt. On 60 random magnets with small cells, in the DFT code but with older PAW data and coarser k-meshes, the spin–orbit part in its multicollinear form, which we trust less, differed from the projected form's by a median of 21%, and had the other sign for 6."}, "notes": ["These values belong to the calculated collinear order, which may well not be the real one, and another order would have others.", "None of the insulators with first-row d³ or high-spin d⁵ ions that we set against measurement had a measured anisotropy over 0.3 meV per magnetic atom. Where the calculated one was larger, PBE and r²SCAN have differed by as much as a factor of two or three.", "The anisotropy is for 0 K, and includes the dipolar energy. We haven't tested the orbital moments against measurements.", "An element's sites are numbered as they come in the structure.", "The remaining notes are on the crystal's structure and ground state.", "In our tests on oxides, the gap in r²SCAN with a U missed measured ones by 0.5 eV on average, and was about as often too wide as too narrow.", "r²SCAN+U can choose the wrong magnetic order, or give one to a crystal that really has none."], "caution": "Some of these results are doubtful; see the notes after them.", "structure": {"cell": {"a": 5.906, "b": 6.205, "c": 9.074}, "sites": [["Na", "4e", 0, 0.25, 0.6476], ["Mn", "4c", 0.25, 0.25, 0.25], ["Pd", "4a", 0, 0, 0], ["O", "8h", 0, 0.0447, 0.2216], ["O", "8i", 0.2173, 0.25, 0.0064]], "relaxed_in": "r²SCAN+U (U = 1.7 eV on Mn)", "starting_structure": "a calculated one from the Alexandria database"}, "values": {"anisotropy_constant_MJ_per_m3": 1.32, "anisotropy_energy_meV_per_magnetic_atom": 0.68, "easy_axis": "c", "hard_axis": "a", "direction_is_clear_of_the_known_error": null, "orbital_moments_μB": {"spins along c": {"Mn": -0.018}, "spins along b": {"Mn": -0.002}}}, "ground_state": {"method": "r²SCAN+U", "program": "dft", "energy_above_hull_meV_per_atom": 73, "magnetic_order": "antiferromagnetic"}, "notes_on_the_results": {"notes": ["In the calculated order, spins are opposed in all of the Mn–Mn pairs at 2.95 Å. The real crystal's pattern can be another.", "These values may be far off, even in sign, since it is an insulator whose Mn has 4 of one spin's d orbitals, and none of the other's, over 80% full.", "Spin–orbit coupling is added to the collinear state by second variation. In r²SCAN the spin moments within atomic spheres are Mn ±3.31, O2 ±0.06 μB. This calculation leaves out the U, so its moments and gap differ from the ground state's. Without spin–orbit coupling, and on a rough k-mesh, the gap is about 0.5 eV.", "The easiest direction comes out as c. Spins along b cost 0.68 meV per magnetic atom more, and along a, the hardest, 0.87. The barrier between the first two is K = 1.32 MJ/m³.", "In meV per magnetic atom, the energy along b less that along c is made of +0.68 from spin–orbit coupling in second variation and +0.00 from the dipolar fields between the atoms (without a sample's shape). Half the change in each element's spin–orbit energy is Na +0.00, Mn +0.69, Pd +0.03, O −0.03. That splits what two elements cause together equally between them, and would add up to the first part if second order were exact.", "Orbital moments are means over a site's atoms, projected on orthogonalised (Löwdin) atomic orbitals, in second variation, and positive where parallel to the atom's spin.", "The dipolar part is summed over the spin density of the run without spin–orbit coupling. It leaves out each atom's field on itself, taking an atom to be all the points that lie nearest to it. With touching spheres as the atoms, it would be +0.01 meV per magnetic atom, in place of +0.00.", "In its projected form, r²SCAN sees the spin density only along the direction that is being tested, so a tilt of the spins away from that direction has no exchange field. Symmetry lets the spins cant when they lie along some of these directions. The projected form leaves out the energy of that canting, which can exceed the whole anisotropy, and reverse its sign. Second variation in the multicollinear form, which includes canting but can also give an ion a false anisotropy, above all one of spin ½, would make the whole energy along b less that along c +0.87 meV per magnetic atom, in place of +0.68.", "The finest k-mesh has 1,000 points, with a smearing of 0.05 eV. The directions are compared by their free energies at that smearing. The PAW data and the cutoff, of 594 eV, are the defaults of the DFT code."]}, "run_times": {"this_property": ["r²SCAN single point (14 atoms, 5×5×5 k-mesh, spin-polarised): 27 s on 4 vCPUs (Intel Xeon).", "NumPy and SciPy, dipolar sum over the spin density: 10 s on 4 vCPUs (Intel Xeon).", "r²SCAN single point with force-theorem magnetic anisotropy, continued from the converged state, 2 runs (14 atoms, 5×5×5 k-mesh, 10×10×10 k-mesh for the non-self-consistent bands, spin-polarised): 4.2 to 5.3 min each on 4 vCPUs (Intel Xeon).", "Together these used 41 vCPU-minutes."]}}